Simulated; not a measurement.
{"formula": "KCeZnSe3", "space_group": "Cmcm", "property": "orbital make-up of the electronic states", "method": {"name": "r²SCAN+rVV10, with Löwdin's projections of the states", "program": "our DFT code", "known_error": "In our tests on 61 crystals, our DFT code and VASP agreed within 0.05 eV on a centre and 1 point on a share nine times in ten, but another choice of orbitals often changes a share by 10 to 60% of itself, and typically moves a centre by 0.1 eV, or by 0.3 for an early metal's d and 0.7 for a metal's p."}, "notes": ["Our DFT code projects the states on free atoms' orbitals, made orthogonal by Löwdin's method, and our own script averages over energy, so counts and shares are approximate.", "A shell's centre is the mean energy of the middle 80% of its filled states, over all its element's atoms, and its marks are the means around their 10% and 90% points. Its count includes its share of the bonds, so a formally empty shell has one too.", "In our tests against measurement (in arXiv:1505.05245 and arXiv:2007.11150), r²SCAN put the d states of Zn and Cd 1.6 to 3.2 eV too high.", "Energies are from the valence-band top, and states are counted down to −12 eV, or −17 for K 3p, Ce 5d, Zn 3d and Se 4p. A shell may have gaps between its marks, so its centre is a mean and needn't be a level. Weight in a distant band can pull a mark far out, and the centre too.", "The shares of the highest filled and the lowest empty state are means over any states that are degenerate with them. Those within 0.3 eV can differ, since a flatter band nearby can outweigh that state.", "The rest of the states lies in shells that aren't named, such as most elements' outer s, or in no orbital, as between the atoms. Most metals' empty p shells aren't projected on, so their neighbours' counts and shares take in part of that weight.", "The d shell of Ce is wide enough to take in part of the neighbours' states, so its weight in the filled states can be too high.", "These states are calculated without spin–orbit coupling, which would split Ce 4f and Se 4p.", "The remaining notes are on the crystal's structure and ground state.", "r²SCAN leaves the 4f electron of trivalent Ce at the Fermi level, which can make an insulator a metal. A partly filled 4f shell has several states in r²SCAN, and a calculation can end in one that is up to 0.1 eV per atom above the lowest.", "r²SCAN+rVV10 can choose the wrong magnetic order, or give one to a crystal that really has none."], "caution": "The crystal's structure or ground state is in some doubt; see the notes after the results.", "values": {"filled_shells": {"K 3p": {"electrons_per_atom": 6.0, "centre_eV": -14.51, "lower_mark_eV": -14.6, "upper_mark_eV": -14.3}, "Ce 5d": {"electrons_per_atom": 1.8, "centre_eV": null, "lower_mark_eV": null, "upper_mark_eV": -2.4}, "Ce 4f": {"electrons_per_atom": 1.3, "centre_eV": -0.27, "lower_mark_eV": -2.2, "upper_mark_eV": 0.0}, "Zn 3d": {"electrons_per_atom": 10.0, "centre_eV": -7.71, "lower_mark_eV": -7.8, "upper_mark_eV": -7.6}, "Se 4p": {"electrons_per_atom": 4.9, "centre_eV": -2.93, "lower_mark_eV": -4.7, "upper_mark_eV": -1.9}}, "shares_within_0.3_eV_of_the_valence_band_top_percent": {"Ce 4f": 99}, "shares_within_0.3_eV_of_the_conduction_band_bottom_percent": {"Ce 4f": 90, "Se 4p": 3, "Ce 5d": 3, "the rest": 3}, "shares_of_the_highest_filled_state_percent": {"Ce 4f": 100}, "shares_of_the_lowest_empty_state_percent": {"Ce 4f": 89, "Ce 5d": 7, "Se 4p": 2, "the rest": 2}}, "structure": {"cell": {"a": 4.234, "b": 14.258, "c": 11.321}, "sites": [["K", "4c", 0, 0.2542, 0.25], ["Ce", "4a", 0, 0, 0], ["Zn", "4c", 0, 0.5381, 0.25], ["Se", "4c", 0, 0.9343, 0.25], ["Se", "8f", 0, 0.3668, 0.5723]], "relaxed_in": "r²SCAN+rVV10", "starting_structure": "a calculated one from the Open Quantum Materials Database"}, "ground_state": {"method": "r²SCAN+rVV10", "program": "our DFT code", "energy_above_hull_meV_per_atom": 26, "magnetic_order": "antiferromagnetic", "kind_of_order_is_decided_in_this_method": false}, "notes_on_the_results": {"notes": ["Part of Ce 5d lies far down, among the s bands, which pull its lower mark down to −12.4 eV, and can pull its centre too, which comes out at −4.22 eV, so neither is given as a value.", "The highest energy at which K 3p holds most of the states is −14.40 eV, and the next band begins 0.40 eV above that.", "The remaining notes are on the crystal's structure and ground state.", "The magnetic order is undecided, since the lowest states are too close to rank with confidence.", "The gap depends on the order: in r²SCAN+rVV10 and on the same k-points, another state, with a net moment of 1.0 μB per formula unit, has a gap that is 0.12 eV narrower.", "Beside the open 4f shell of trivalent Ce, the gap in r²SCAN+rVV10 usually opens at the 4f levels, and one of this size was typically a third of HSE06's in our tests."]}, "run_times": {"this_property": ["Our DFT code, r²SCAN+rVV10 single point with density of states (24 atoms, 36 k-points, 280-point k-mesh for the density of states, spin-polarised): 4.3 min on 16 vCPUs (Intel Xeon)."]}}